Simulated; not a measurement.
{"material": "amorphous Ge₄₉Sb₁₈Se₃₃", "family": "selector and phase-change alloys", "design": {"base": "Ge", "second": "Sb", "second_percent": 18, "third": "Se", "third_percent": 33, "fourth": null, "fourth_percent": 0}, "nominal_atomic_percent": {"Ge": 49.0, "Sb": 18.0, "Se": 33.0}, "method": "One cell of this glass, which learned potentials quenched from the melt and DFT then relaxed. One cell's values scatter about the glass's. The melts were cooled under a load, which was chosen to bring six trial glasses near their measured densities. So fast a quench leaves more disorder than a real glass has, and the composition may really crystallise or unmix. VASP then calculated the cells in r²SCAN+rVV10 at one k-point, without spin. A cell counts as relaxed if no force is over 0.15 eV/Å. A learned potential proposes how the ions follow a strain or a field, and directions in which it slides are pinned. That can leave one cell's modulus a fifth too high. The moduli are Voigt's averages, an upper bound. Neighbours are counted within 0.4 Å of the sum of their covalent radii but not across four-membered rings, and their means are over the atoms. The mean bond length averages each kind of bond's median. The formation energy is from the elements' crystals and molecules, whose runs had their own cutoff and k-meshes, with no correction. The electrons' responses are plain r²SCAN's. The spectrum is of independent electrons on a finer mesh, with the empty bands raised by HSE06's shift. Tauc's line is fitted where α is 100,000 to 400,000 per cm. The index is at 1550 nm, from that spectrum alone. The index leaves out the defects' absorption, below the Tauc gap or under 0.25 eV in r²SCAN. A nearly gapless cell's index can be a fifth from the others'.", "check_against_measurements": {"summary": "Against measurements on chalcogenide films and glasses, this method's mean error, and its root-mean-square error in a change, were: density 3% low and 4% (32 cases, and 1 with no value); Young's modulus 14% low and 20% (32 cases); index 7% high and 11% (18 cases); dielectric constant κ 4% high and 24% (8 cases, and 2 with no value); Tauc gap 22% low and 29% (27 cases). Over amorphous materials of all sorts, they were 1% high and 2% for 50 bond lengths, and 1% high and 13% for 53 coordination numbers. Between like materials the Tauc gap did no better than predicting no change. There were too few cases to judge dielectric constant κ. No formation energy or thermal conductivity was compared.", "properties": {"density": {"bar": "met", "least_change_taken_as_resolved": "10%"}, "Young's modulus": {"bar": "missed, with an error in a change of 20%, against a bar of 13% and 44% for predicting no change", "least_change_taken_as_resolved": "22%"}, "refractive index": {"bar": "missed, with an error in a change of 11%, against a bar of 3.5% and 22% for predicting no change", "least_change_taken_as_resolved": "13%"}, "mean bond length": {"bar": "missed, with an error in a change of 2.7% among films, against a bar of 2% and 22% for predicting no change", "least_change_taken_as_resolved": "4%"}, "mean coordination number": {"bar": "missed, with an error in a change of 13% (15% among films), against a bar of 10% and 69% for predicting no change", "least_change_taken_as_resolved": "17%"}}, "failed": {"Tauc gap, between like materials": "an error in a change of 29%, against a bar of 9% and 24% for predicting no change"}}, "atoms_in_the_cell": {"Ge": 49, "Sb": 18, "Se": 33}, "density_g_per_cm3": 5.122, "youngs_modulus_gpa": 38.155, "mean_coordination": 3.24, "mean_bond_length_angstrom": 2.552, "formation_energy_ev_per_atom": -0.019, "bulk_modulus_gpa": 29.035, "shear_modulus_gpa": 14.893, "failures": [], "structure_from_the_learned_potential": {"cubic_cell_side_angstrom": 13.87, "positions_angstrom": {"Ge": [[2.439, 0.442, 10.729], [7.88, 10.93, 12.954], [12.98, 0.72, 10.922], [1.771, 5.488, 12.97], [4.465, 3.754, 10.45], [2.983, 6.741, 2.184], [4.856, 6.19, 5.218], [4.523, 5.919, 7.571], [9.279, 10.408, 7.718], [5.312, 6.02, 1.779], [6.921, 4.125, 10.252], [12.345, 7.903, 7.355], [12.382, 5.568, 8.11], [3.732, 8.038, 8.599], [2.813, 13.262, 4.761], [5.134, 11.456, 10.054], [8.842, 0.385, 6.114], [9.867, 13.469, 3.846], [3.087, 7.613, 4.404], [5.516, 4.627, 13.665], [8.03, 4.183, 6.489], [3.943, 9.809, 4.809], [9.635, 7.361, 9.955], [9.633, 5.658, 5.322], [10.676, 1.182, 13.339], [5.178, 8.939, 10.478], [11.795, 12.826, 13.766], [6.851, 5.482, 8.232], [0.862, 5.169, 9.137], [10.876, 7.791, 5.429], [1.885, 12.548, 12.366], [11.778, 12.755, 5.469], [3.938, 12.536, 13.797], [6.631, 0.764, 11.975], [8.7, 10.953, 1.457], [9.839, 8.641, 1.874], [5.912, 12.319, 12.251], [6.491, 13.739, 6.906], [2.632, 4.378, 2.908], [1.014, 12.947, 6.674], [4.295, 1.723, 11.725], [4.612, 0.417, 1.78], [11.682, 11.215, 11.924], [4.308, 2.419, 0.17], [0.642, 9.177, 7.134], [8.745, 7.215, 12.311], [5.048, 4.357, 3.599], [0.949, 7.07, 0.916], [0.403, 1.612, 12.926]], "Sb": [[0.243, 4.159, 4.149], [13.216, 9.032, 12.126], [9.814, 2.5, 7.554], [12.218, 8.264, 3.208], [6.495, 10.418, 4.702], [7.237, 2.923, 4.213], [7.678, 7.085, 2.448], [0.485, 9.694, 0.829], [12.765, 5.664, 2.035], [3.447, 10.005, 0.69], [8.012, 4.615, 12.635], [3.026, 3.8, 8.185], [9.195, 4.663, 2.846], [1.316, 10.54, 10.705], [13.237, 1.493, 3.165], [7.709, 1.671, 9.6], [7.121, 7.578, 5.155], [8.111, 1.572, 0.38]], "Se": [[0.752, 1.464, 9.287], [12.402, 2.645, 0.295], [9.803, 9.91, 5.309], [2.604, 11.206, 3.45], [2.534, 1.009, 3.031], [10.633, 7.615, 13.696], [11.226, 9.03, 9.144], [3.347, 12.782, 9.11], [10.662, 5.22, 9.789], [6.99, 8.656, 12.987], [0.963, 7.375, 5.44], [5.269, 13.483, 4.887], [6.345, 10.187, 2.141], [10.335, 12.774, 7.525], [6.855, 11.904, 8.395], [10.628, 1.822, 3.308], [10.705, 1.579, 10.966], [5.576, 1.726, 8.086], [7.945, 13.356, 2.034], [3.596, 10.037, 7.171], [4.064, 5.692, 11.93], [9.402, 11.196, 11.129], [0.224, 4.565, 11.423], [3.208, 9.052, 12.021], [13.579, 11.17, 5.414], [2.132, 3.494, 0.633], [1.421, 7.538, 9.275], [12.783, 12.305, 10.073], [11.267, 11.745, 1.887], [11.663, 4.289, 6.156], [7.803, 7.692, 8.454], [0.329, 13.203, 0.301], [13.259, 0.867, 5.891]]}}, "structure_relaxed_by_dft": {"cubic_cell_side_angstrom": 13.941, "positions_angstrom": {"Ge": [[2.5, 0.418, 10.783], [7.945, 11.04, 13.165], [13.115, 0.679, 10.946], [1.771, 5.444, 13.118], [4.447, 3.782, 10.488], [2.903, 6.82, 2.239], [4.855, 6.191, 5.264], [4.496, 6.015, 7.648], [9.424, 10.558, 7.636], [5.163, 5.931, 1.809], [6.905, 4.167, 10.283], [12.395, 7.816, 7.378], [12.453, 5.497, 8.238], [3.689, 8.176, 8.609], [2.896, 13.27, 4.851], [5.202, 11.546, 10.184], [9.035, 0.437, 6.052], [10.033, 13.46, 3.611], [3.124, 7.701, 4.473], [5.476, 4.584, 13.762], [8.055, 4.205, 6.449], [3.967, 9.92, 4.823], [9.641, 7.423, 9.935], [9.185, 5.944, 5.145], [10.758, 1.159, 13.296], [5.163, 9.015, 10.502], [11.895, 12.917, 13.886], [6.842, 5.469, 8.231], [0.862, 5.256, 9.283], [10.876, 7.726, 5.441], [1.948, 12.606, 12.398], [11.949, 12.783, 5.413], [3.935, 12.523, 13.914], [6.619, 0.787, 12.036], [8.794, 11.104, 1.622], [9.893, 8.64, 1.81], [5.947, 12.382, 12.404], [6.699, 13.787, 7.011], [2.525, 4.487, 3.038], [1.083, 12.802, 6.725], [4.286, 1.767, 11.807], [4.65, 0.318, 1.841], [11.713, 11.24, 12.094], [4.296, 2.37, 0.217], [0.571, 9.237, 7.242], [8.727, 7.358, 12.28], [4.964, 4.313, 3.675], [0.854, 7.017, 0.957], [0.431, 1.611, 12.956]], "Sb": [[0.078, 4.189, 4.155], [13.328, 9.086, 12.239], [9.838, 2.614, 7.615], [12.204, 8.115, 3.186], [6.529, 10.617, 4.755], [7.22, 2.934, 4.178], [7.43, 7.264, 2.157], [0.499, 9.688, 0.888], [12.662, 5.56, 2.005], [3.457, 9.93, 0.569], [7.964, 4.752, 12.675], [2.973, 3.904, 8.256], [8.974, 4.792, 2.694], [1.263, 10.651, 10.733], [13.362, 1.485, 3.194], [7.739, 1.693, 9.706], [7.073, 7.629, 4.946], [8.198, 1.744, 0.211]], "Se": [[0.809, 1.38, 9.295], [12.456, 2.641, 0.197], [9.967, 9.951, 5.253], [2.74, 11.351, 3.378], [2.632, 1.028, 3.177], [10.655, 7.625, 13.667], [11.263, 9.049, 9.135], [3.442, 12.861, 9.161], [10.728, 5.301, 9.963], [6.962, 8.774, 12.953], [1.064, 7.375, 5.597], [5.388, 13.399, 4.995], [6.45, 10.347, 2.2], [10.525, 12.878, 7.499], [6.964, 11.915, 8.516], [10.825, 1.855, 3.669], [10.852, 1.503, 10.91], [5.699, 1.761, 8.069], [8.067, 13.659, 1.848], [3.523, 10.195, 7.157], [4.041, 5.696, 12.05], [9.442, 11.239, 11.277], [0.196, 4.614, 11.534], [3.137, 9.057, 12.033], [13.711, 11.084, 5.408], [2.131, 3.484, 0.775], [1.446, 7.576, 9.458], [12.802, 12.316, 10.182], [11.795, 12.171, 2.155], [11.872, 3.976, 6.461], [7.799, 7.686, 8.404], [0.411, 13.268, 0.25], [13.56, 0.75, 5.867]]}}, "run_times": ["melt and quench on a learned NEP in LAMMPS, and an anneal on PET-MAD-S 1.6, 6 runs (100 atoms): 858 to 1,208 s each on 4 vCPUs (AMD EPYC, Intel Xeon).", "r²SCAN+rVV10 relaxation in VASP, 6 runs (100 atoms): 384 to 1,042 s each on 16 vCPUs (AMD EPYC, Intel Xeon).", "r²SCAN response to a field in VASP, 2 runs (100 atoms): 2,847 to 3,510 s each on 16 vCPUs (AMD EPYC).", "r²SCAN+rVV10 force constants in VASP, 2 runs (100 atoms): 603 to 645 s each on 16 vCPUs (AMD EPYC).", "r²SCAN+rVV10 elastic constants in VASP, 6 runs (100 atoms): 692 to 1,284 s each on 16 vCPUs (AMD EPYC).", "HSE06 levels in VASP, 4 runs (100 atoms): 99 to 314 s each on 16 vCPUs (AMD EPYC, Intel Xeon).", "r²SCAN optical spectrum in VASP, 4 runs (100 atoms): 295 to 666 s each on 16 vCPUs (AMD EPYC, Intel Xeon).", "r²SCAN response to a field in VASP, with no result, 2 runs: 82 to 91 s each on 16 vCPUs (AMD EPYC)."]}